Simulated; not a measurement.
{"formula": "LaPdSb", "space_group": "F-43m", "property": "relaxed structure and formation energy", "method": {"name": "r²SCAN+rVV10", "program": "dft"}, "notes": ["A learned potential took the relaxation's first steps, and DFT finished it. No distortion of lower symmetry was looked for, except any that an order of spins or orbitals brings, so the crystal may be unstable against one.", "The values with spin–orbit coupling rest on a further run, with no atom moved. All the others leave it out.", "The hull is built from a list of measured and predicted phases of these elements, in the same method. Most of those were relaxed by a learned potential and then loosely by DFT, which in a few left the potential's cell as it was.", "In our tests the cohesive energies of 22 transition metals missed by 0.4 eV per atom on average, and a compound carries its elements' errors in proportion.", "The formation energy is relative to double hcp La, fcc Pd (ferromagnetic in r²SCAN+rVV10, unlike the real metal; the moments lower that metal by about 10 meV per Pd atom) and rhombohedral Sb.", "Without spin–orbit coupling, a narrow gap in r²SCAN+rVV10 of a compound of Sb, Te, Hg or Tl can be too wide as well as too narrow."], "caution": "Some of these results are doubtful; see the notes after them.", "structure": {"cell": {"a": 6.798}, "sites": [["La", "4a", 0, 0, 0], ["Pd", "4c", 0.25, 0.25, 0.25], ["Sb", "4b", 0.5, 0.5, 0.5]], "relaxed_in": "r²SCAN+rVV10", "before_relaxation": {"source": "a calculated one from the Alexandria database", "space_group": "F-43m", "cell": {"a": 6.845}, "sites": [["La", "4a", 0, 0, 0], ["Pd", "4c", 0.25, 0.25, 0.25], ["Sb", "4b", 0.5, 0.5, 0.5]]}}, "values": {"formation_energy_eV_per_atom": -1.232, "energy_above_hull_meV_per_atom": 32, "cohesive_energy_eV_per_atom": 5.06, "band_gap_eV": 0.44, "gap_is_direct": false, "least_direct_gap_eV": 1.06, "density_g_per_cm3": 7.76, "volume_Å3_per_atom": 26.18, "magnetic_order": "none", "formation_energy_with_spin_orbit_eV_per_atom": -1.23, "band_gap_with_spin_orbit_eV": 0.35, "least_direct_gap_with_spin_orbit_eV": 0.9, "dimensions_of_bonding": 3, "is_polar": false, "nearest_neighbours_Å": {"La–Pd": 2.94, "Pd–Sb": 2.94}, "neighbours": {"La": "4 Pd at 2.94 Å and 6 Sb at 3.40 Å", "Pd": "4 Sb at 2.94 Å and 4 La at 2.94 Å", "Sb": "4 Pd at 2.94 Å and 6 La at 3.40 Å"}, "lowest_mixture_of_other_formulas": [{"formula": "La3Pd7Sb4", "space_group": "C2/m", "share_of_atoms": 0.448, "formation_energy_eV_per_atom": -0.961, "structure_is_from": "Alexandria"}, {"formula": "LaSb", "space_group": "Fm-3m", "share_of_atoms": 0.402, "formation_energy_eV_per_atom": -1.52, "structure_is_from": "the Materials Project"}, {"formula": "La8Pd24Sb", "space_group": "Pm-3m", "share_of_atoms": 0.151, "formation_energy_eV_per_atom": -0.851, "structure_is_by_analogy": true}], "energy_above_that_mixture_meV_per_atom": -63}, "notes_on_the_results": {"notes": ["With a gap as narrow as this crystal's, r²SCAN+rVV10 can put the wrong valley lowest, as it does in Ge.", "The crystal lies 32 meV per atom above another structure of this formula, one from the Materials Project in space group P6_3/mmc. That structure has a formation energy of −1.263 eV per atom and 25.2 Å³ per atom, and is listed with 6 atoms in its primitive cell. On its own mesh of k-points, that structure's gap is zero in r²SCAN+rVV10. The Materials Project or the COD lists a sample in that space group.", "The relaxed crystal is itself among the listed phases, one built by analogy with a form of YPdSb.", "No moments survive from a start with parallel spins.", "The band gap is indirect, from Γ to a point near k = (0.75, 0, 0). The least direct gap lies at Γ. Here k is in the reciprocal axes of the conventional cell."], "on_the_method": {"known_error": "On compounds with a large volume per atom in our tests, it missed measured formation enthalpies by 0.06 eV per atom and volumes by 1.7% on average. Its competing phases and elements may have used any of our builds. Put on one zero, their energies agreed within 0.13 meV per atom in nine of ten, but about one magnetic run in fifty ended in another state."}}, "run_times": {"relaxation_and_ground_state": ["The learned potential PET-MAD, first guess at the structure, which DFT may not use (3 atoms): 13 s on 4 vCPUs (AMD EPYC).", "r²SCAN+rVV10 single point, 3 runs (3 atoms): from 6 s (8×8×8 k-mesh) to 7 s (5×5×5 k-mesh, spin-polarised) on 4 vCPUs (AMD EPYC), summing to 19 s.", "r²SCAN+rVV10 relaxation (3 atoms, 6×6×6 k-mesh, 4 steps): 9 s on 4 vCPUs (AMD EPYC).", "r²SCAN+rVV10 single point with band energies, 2 runs (3 atoms, 7×7×7 k-mesh): 6 s (bands at 8 k-points) and 10 s (bands at 69 k-points) on 4 vCPUs (AMD EPYC).", "r²SCAN+rVV10+SOC single point with band energies (3 atoms, 5×5×5 k-mesh, bands at 9 k-points): 10 s on 4 vCPUs (AMD EPYC).", "Together these used 4.5 vCPU-minutes."]}}